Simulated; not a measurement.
{"formula": "EuMn2O5", "space_group": "Pbam", "property": "plasma frequency and Fermi velocity", "method": {"name": "r²SCAN+U (U = 1.7 eV on Mn)", "program": "The DFT code and BoltzTraP2 26.3.1", "known_error": "In our tests on 28 metals, its plasma frequencies missed the measured ones by 13% in the median and were mostly too high, most of all in the magnets Fe and FeSn, at 1.7 and 2.6 times the measured."}, "notes": ["BoltzTraP2 interpolated the bands from 270 irreducible k-points. The sums over the Fermi surface are at 300 K, without spin–orbit coupling. The plasma frequency is Drude's, unscreened. All electrons are taken to have one mean free path λ, which isn't calculated. Correlations that make electrons heavier are left out.", "These figures depend on the U, and this method can leave a real Mott insulator metallic.", "These are the figures of the magnetic order that is given, and can change much with that order.", "The remaining notes are on the crystal's structure and ground state.", "r²SCAN can make the volume of a compound of divalent Eu 5% too small. It also binds trivalent Eu too weakly, by about 0.6 eV for each Eu atom beyond its usual error, in our test against measurement.", "r²SCAN+U can choose the wrong magnetic order, or give one to a crystal that really has none."], "caution": "Some of these results are doubtful; see the notes after them.", "values": {"plasma_frequency_eV": 0.3, "rms_fermi_velocity_1e5_m_per_s": 0.53, "resistivity_times_mean_free_path_1e-16_ohm_m2": 346, "lowest_plasma_frequency_eV": 0.26, "highest_plasma_frequency_eV": 0.32, "resistivity_times_mean_free_path_along_best_axis_1e-16_ohm_m2": 279, "resistivity_times_mean_free_path_along_worst_axis_1e-16_ohm_m2": 400, "spin_polarisation_of_current_percent": 100}, "structure": {"cell": {"a": 7.41, "b": 8.551, "c": 5.735}, "sites": [["Eu", "4g", 0.141, 0.3301, 0], ["Mn", "4e", 0, 0, 0.2559], ["Mn", "4h", 0.0906, 0.65, 0.5], ["O", "4f", 0, 0.5, 0.2774], ["O", "4g", 0.1582, 0.0541, 0], ["O", "4h", 0.1512, 0.0671, 0.5], ["O", "8i", 0.1036, 0.7946, 0.2485]], "relaxed_in": "r²SCAN+U (U = 1.7 eV on Mn)", "starting_structure": "a measured one from the Crystallography Open Database"}, "ground_state": {"method": "r²SCAN+U", "program": "dft", "energy_above_hull_meV_per_atom": 0, "magnetic_order": "ferromagnetic", "kind_of_order_is_decided_in_this_method": false}, "notes_on_the_results": {"notes": ["The plasma frequency is 0.32 eV along c, 0.30 along a and 0.26 along b, with a root mean square of 0.30.", "The resistivity times λ is 279 × 10⁻¹⁶ Ω m² along c, 386 along b and 400 along a, with a harmonic mean of 346.", "The mean plasma frequency is 0.30 eV for the majority spin and 0.00 eV for the minority spin, which add in squares. In these sums the two spins have 0.13 and 0.00 states per eV and atom. With one relaxation time, the current's spin polarisation is 100%, in favour of the majority spin.", "r²SCAN+U puts europium's filled 4f states too high, so the real crystal may be a semiconductor, with no Fermi surface.", "The remaining notes are on the crystal's structure and ground state.", "Its Eu has a moment of about 6 μB, which marks it as trivalent, or nearly so. The real trivalent ion has no moment in its ground state, since its orbital moment, which is left out here, cancels its spin. r²SCAN+U also puts its one empty majority-spin 4f level at or just above the Fermi level, which closes any real gap or makes it far too narrow.", "The magnetic order is undecided, since the lowest states are too close to rank with confidence.", "The gap depends on the order: in r²SCAN+U and on the same k-points, another state, with opposed spins and no net moment, has a gap of 0.27 eV.", "The ground state's Fermi level lies about 0.2 eV below a gap of about 1.2 eV, with 4 holes between them for every 32 atoms. r²SCAN puts europium's filled 4f states too high, which often closes a gap, and then makes its magnetic order unreliable. In that functional the crystal's electrons nearly fill whole bands, so the real one may well be a semiconductor."]}, "run_times": {"this_property": ["r²SCAN+U single point with band energies, 8 runs (32 atoms, 240 k-points, spin-polarised): from 94 s (bands at 48 k-points) to 2.7 min (bands at 160 k-points) on 16 vCPUs (AMD EPYC), summing to 18 min.", "BoltzTraP2, band interpolation and Boltzmann transport, 3 runs (32 atoms): from 3 s (12 bands, 48 irreducible k-points) to 3 s (12 bands, 270 irreducible k-points) on 4 vCPUs (AMD EPYC), summing to 9 s.", "Together these used 4.7 vCPU-hours."]}}